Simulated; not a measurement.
{"formula": "BiB3O6", "space_group": "C2", "property": "dielectric response", "method": {"name": "r²SCAN perturbation theory, at 0 K", "program": "dft", "known_error": "In our tests of r²SCAN on salts of Pb or Bi, without spin–orbit coupling, the static permittivity was typically 17% from the measured one and up to 68% (12 crystals), and no electronic permittivity under 10 was compared with a measurement."}, "notes": ["r²SCAN can greatly overstate the polar distortion of a salt of Pb or Bi, and the frequencies and the static permittivity may then be well off.", "The indices and the reflectance, at normal incidence, hold well below the gap and above the vibrations, and the polarisability is by Clausius and Mossotti's relation. A single permittivity is a mean over directions, and the single index and the reflectance follow from the mean electronic permittivity. The principal indices are listed lowest first, and the birefringence is their spread.", "Tensors have x along a and y in the plane of a and b, and a Born tensor is that of the atom at its site's listed position, with a row for each direction of the field. An element's sites are numbered in the structure's order.", "The listed frequencies are harmonic, at Γ and transverse, with each degenerate set given once. Stability away from Γ wasn't calculated.", "The static permittivity is for a cell that keeps its shape, so it leaves out any part from a piezoelectric strain.", "The remaining notes are on the crystal's structure and ground state.", "A real form can lie above another if it is made at high pressure or temperature. DFT can also misrank two forms, as r²SCAN puts rutile above anatase, and hcp Co above bcc.", "With spin–orbit coupling a gap in r²SCAN is usually too narrow, so it needn't be nearer the real one than the gap without."], "values": {"static_permittivity": 8.56, "electronic_permittivity": 3.31, "ionic_permittivity": 5.25, "refractive_index": 1.82, "principal_refractive_indices": [1.756, 1.775, 1.922], "birefringence": 0.166, "reflectance_below_the_gap": 0.084, "electronic_polarisability_Å3_per_formula_unit": 11.8, "static_permittivity_tensor": [[11.1, 0, -2.84], [0, 5.6, 0], [-2.84, 0, 9.02]], "electronic_permittivity_tensor": [[3.52, 0, -0.26], [0, 3.08, 0], [-0.26, 0, 3.33]], "born_charges_e": [{"site": "Bi", "mean": 4.1, "tensor": [[4.98, 0, -0.75], [0, 3.59, 0], [-0.53, 0, 3.73]]}, {"site": "B1", "mean": 2.85, "tensor": [[2.76, 0, 0], [0, 2.6, 0], [-0.13, 0, 3.18]]}, {"site": "B2", "mean": 2.22, "tensor": [[2.3, -0.76, -0.32], [-0.62, 1.78, -0.6], [-0.79, -0.58, 2.59]]}, {"site": "O1", "mean": -2.01, "tensor": [[-2.01, -0.66, 0.19], [-0.73, -1.68, -0.58], [0.15, -0.85, -2.34]]}, {"site": "O2", "mean": -1.75, "tensor": [[-2.17, 0.53, 0.72], [0.52, -1.28, -0.11], [0.95, -0.17, -1.81]]}, {"site": "O3", "mean": -1.93, "tensor": [[-1.99, 1.12, -0.22], [0.79, -1.92, 0.77], [0.02, 0.87, -1.89]]}], "infrared_active_frequencies_cm-1": [134, 140, 165, 169, 190, 195, 269, 313, 366, 390, 429, 569, 647, 653, 665, 668, 709, 731, 831, 947, 952, 1073, 1103, 1205, 1219, 1388, 1476], "permittivity_that_each_adds": [1.13, 0.83, 0.07, 1.18, 0.01, 0.25, 0.0, 0.0, 0.07, 0.02, 0.25, 0.09, 0.03, 0.02, 0.0, 0.08, 0.16, 0.1, 0.26, 0.08, 0.11, 0.01, 0.06, 0.14, 0.1, 0.21, 0.01], "other_optical_frequencies_cm-1": [], "highest_polar_longitudinal_frequency_cm-1": 1526}, "measured": ["The measured static permittivity is 8.4, along b, at constant stress, at room temperature, by impedance measurements, on a single crystal (Yu et al., Journal of Materials Chemistry C, 2014). In this crystal's measurements, a, b and c should be those of about 7.12, 4.99 and 6.51 Å. They haven't been renamed to suit the calculated cell, which may name its axes otherwise, as may the papers.", "The measured static permittivity is 13.8, along c, at constant stress, at room temperature, by impedance measurements, on a single crystal (Yu et al., Journal of Materials Chemistry C, 2014). In this crystal's measurements, a, b and c should be those of about 7.12, 4.99 and 6.51 Å. They haven't been renamed to suit the calculated cell, which may name its axes otherwise, as may the papers.", "The measured electronic permittivity is 2.9, along b, at 300 K, by infrared reflectivity, on a single crystal (Gössling et al., arXiv:cond-mat/0505556, 2005). In this crystal's measurements, a, b and c should be those of about 7.12, 4.99 and 6.51 Å. They haven't been renamed to suit the calculated cell, which may name its axes otherwise, as may the papers.", "A static permittivity can change greatly with temperature where a phonon is soft.", "Measured: electronic permittivity 3.3 (monoclinic, single crystal, along c, 300 K, polarized IR reflectivity).", "Measured: electronic permittivity 2.9 (monoclinic, single crystal, along b, 300 K, polarized IR reflectivity).", "Measured: highest zone-centre phonon 1484 cm⁻¹ (single crystal, 300 K, polarized infrared reflectivity).", "Measured: refractive index 1.9518 (at 589 nm, greatest principal value).", "Measured: refractive index 1.7585 (single crystal, least principal value).", "Measured: refractive index 1.917 (single crystal, at 1064 nm, greatest principal value, 298 K).", "Measured: static permittivity 12 (α, single crystal, 298 K, eps11 component, constant stress, impedance method).", "Measured: static permittivity 13.8 (α, single crystal, 298 K, eps33 component, constant stress, impedance method)."], "structure": {"cell": {"a": 7.09, "b": 5.079, "c": 6.546, "beta": 105.24}, "sites": [["Bi", "2a", 0, 0, 0], ["B", "2b", 0, 0.7148, 0.5], ["B", "4c", 0.2485, 0.5587, 0.3051], ["O", "4c", 0.0928, 0.8897, 0.6829], ["O", "4c", 0.1478, 0.5491, 0.4519], ["O", "4c", 0.2084, 0.7034, 0.1227]], "relaxed_in": "r²SCAN", "starting_structure": "a measured one from the Crystallography Open Database"}, "ground_state": {"method": "r²SCAN", "program": "dft", "energy_above_hull_meV_per_atom": 12, "magnetic_order": "none"}, "notes_on_the_results": {"notes": ["Of the 5.25 that the ions add to the mean permittivity, 1.18 comes from the vibration at 169 cm⁻¹ (kinetic energy 60% O, 30% Bi and 10% B), 1.13 from that at 134 cm⁻¹ (54% O, 31% Bi and 15% B) and 0.83 from that at 140 cm⁻¹ (78% O, 11% Bi and 11% B). The polar vibrations' mean frequency, weighted by what each adds and taken over inverse squares, is 181 cm⁻¹.", "The lowest optical vibration's kinetic energy is 54% O, 31% Bi and 15% B, and the highest one's 68% B and 32% O.", "The remaining notes are on the crystal's structure and ground state.", "The crystal lies 12 meV per atom above another structure of this formula, one from the Materials Project in space group Pca2_1.", "Without spin–orbit coupling, a wide gap in r²SCAN of an oxide of Bi is typically within about 10% of the measured edge of absorption."]}, "run_times": {"this_property": ["r²SCAN DFPT Γ-point phonons, permittivity and Born charges with their ground state (10 atoms, 96 k-points, further k-points of its own for the field's response): 63 s on 4 vCPUs (Intel Xeon)."]}}